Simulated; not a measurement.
{"formula": "Ni3(PO4)(P2O7)", "space_group": "P2_1/c", "property": "effective masses", "method": {"name": "r²SCAN+U without spin–orbit coupling or phonons, as the bare bands' conductivity masses, averaged over each edge's carriers at 300 K", "program": "The DFT code and BoltzTraP2 26.3.1"}, "notes": ["A carrier's mass is the harmonic mean over directions.", "The distance to the next band is the least at one k-point, among the states within 0.1 eV of the edge.", "The moments are held in their order, which a real crystal may have lost at 300 K. Another order, even of nearly the same energy, can halve or double a heavy mass.", "These masses can depend strongly on the U, and with the same U two codes differed by a quarter in one of our tests. Real carriers in such a crystal may hop as small polarons, which are left out.", "Coordinates of k are in the reciprocal axes of the conventional cell.", "The remaining notes are on the crystal's structure and ground state.", "In our tests on oxides of divalent Mn or Ni, the gap in r²SCAN with a U was mostly too narrow, by up to 1.8 eV.", "r²SCAN+U can choose the wrong magnetic order, or give one to a crystal that really has none."], "caution": "Some of these results are doubtful; see the notes after them.", "values": {"electron_mass_mₑ": 9.8, "electron_masses_by_direction_mₑ": {"along b": 4.8, "at 2° from the normal to the bc plane": 13, "at 2° from c": 50}, "electron_density_of_states_mass_mₑ": 5.9, "effective_density_of_conduction_states_at_300_K_per_cm3": 3.6e+20, "conduction_bottom_at": "zone-boundary point k = (0.5, 0, 0)", "distance_to_the_next_conduction_band_of_its_spin_eV": 0.01, "hole_mass_mₑ": 13, "hole_masses_by_direction_mₑ": {"along b": 5.7, "at 9° from a": 35, "at 9° from the normal to the ab plane": 38}, "hole_density_of_states_mass_mₑ": 9.6, "effective_density_of_valence_states_at_300_K_per_cm3": 7.4e+20, "valence_top_at": "zone-boundary point k = (0.5, 0, 0)", "distance_to_the_next_valence_band_of_its_spin_eV": 0.0}, "structure": {"cell": {"a": 9.633, "b": 9.359, "c": 10.075, "beta": 120.47}, "sites": [["Ni", "4e", 0.0845, 0.1257, 0.2645], ["Ni", "4e", 0.0977, 0.6351, 0.6027], ["Ni", "4e", 0.2675, 0.1333, 0.6254], ["P", "4e", 0.1151, 0.6677, 0.9336], ["P", "4e", 0.2339, 0.0799, 0.9217], ["P", "4e", 0.4052, 0.0567, 0.2501], ["O", "4e", 0.0415, 0.2366, 0.5719], ["O", "4e", 0.0773, 0.0105, 0.9134], ["O", "4e", 0.1023, 0.7304, 0.7865], ["O", "4e", 0.1175, 0.506, 0.9391], ["O", "4e", 0.228, 0.2421, 0.9361], ["O", "4e", 0.2429, 0.7402, 0.0829], ["O", "4e", 0.2446, 0.0048, 0.2396], ["O", "4e", 0.2488, 0.0282, 0.7903], ["O", "4e", 0.3775, 0.0235, 0.0798], ["O", "4e", 0.4066, 0.2157, 0.2717], ["O", "4e", 0.4522, 0.0274, 0.6392]], "relaxed_in": "r²SCAN+U (U = 2.4 eV on Ni)", "starting_structure": "a calculated one from the Materials Project"}, "ground_state": {"method": "r²SCAN+U", "program": "dft", "energy_above_hull_meV_per_atom": 69, "magnetic_order": "antiferromagnetic"}, "notes_on_the_results": {"notes": ["The gap of these bands, 0.33 eV, is well under HSE06's, 1.02, but HSE06 can overstate the gaps of such compounds, so either may be the nearer.", "The real crystal may be a metal, without these band edges."], "on_the_method": {"known_error": "We have no test on magnets or on bands as narrow as its electrons' and holes', whose masses depend strongly on the functional and the U, and whose real carriers often hop as small polarons."}}, "run_times": {"this_property": ["r²SCAN+U single point with band energies, 7 runs (68 atoms, 56 k-points, spin-polarised): from 3.7 min (bands at 26 k-points) to 17 min (bands at 160 k-points) on 16 vCPUs (Intel Xeon), summing to 76 min.", "BoltzTraP2, band interpolation and Boltzmann transport (68 atoms, 24 bands, 215 irreducible k-points): 7 s on 4 vCPUs (AMD EPYC).", "Together these used 20 vCPU-hours."]}}